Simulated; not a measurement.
{"formula": "Ca4Pd3Sb8", "space_group": "P-4m2", "property": "optical response and colour of a metal", "method": {"name": "r²SCAN+rVV10", "program": "dft", "known_error": "In our tests on 21 metals, its reflectance near 633 nm missed the measured one by 4 percentage points in the median, but by 19 to 28 in copper, TiN and AuAl₂, and in an earlier test by 38 in VN."}, "notes": ["The spectrum is that of independent particles, without local fields or spin–orbit coupling. The free electrons' damping isn't calculated, but taken as 0.1 eV. The transitions between bands are smeared by 0.1 eV, and their lifetimes, which would smooth peaks and dips, are left out.", "A reflectance is a flat surface's at normal incidence, and the colour is that of its mirror reflection in daylight. They and ε are means over polarisations. The film is free-standing and has that mean ε, and the sunlight is AM1.5G. The sphere is far smaller than the wavelength, and a value for a range is a mean over photon energy.", "The lowest plasmon is taken as the first energy at which ε₁ rises through zero with an ε₂ under 2, or under 5 if that zero is sharp. The strongest peak of energy loss can lie far higher. Over 8 eV ε₁ often grazes zero, so the plasmon can be many eV wide, and another zero could have counted. Its energy hasn't been tested against measurement."], "structure": {"cell": {"a": 4.421, "c": 19.624}, "sites": [["Ca", "2g", 0, 0.5, 0.1258], ["Ca", "2g", 0, 0.5, 0.619], ["Pd", "1a", 0, 0, 0], ["Pd", "1b", 0.5, 0.5, 0], ["Pd", "1c", 0.5, 0.5, 0.5], ["Sb", "2e", 0, 0, 0.2514], ["Sb", "2f", 0.5, 0.5, 0.2528], ["Sb", "2g", 0, 0.5, 0.4334], ["Sb", "2g", 0, 0.5, 0.9241]], "relaxed_in": "r²SCAN+rVV10", "starting_structure": "a calculated one from the Alexandria database"}, "values": {"unscreened_plasma_energy_of_free_electrons_eV": 4.59, "least_unscreened_plasma_energy_over_polarisations_eV": 1.65, "polarisation_of_plasmon_and_onset": "across c", "lowest_plasmon_eV": 14.27, "interband_onset_eV": null, "reflectance_percent": {"450 nm": 53, "550 nm": 70, "633 nm": 75, "650 nm": 75}, "permittivity_at_633_nm": {"ε1": -13, "ε2": 8.8}, "interband_ε2": {"0.5 eV": 90, "0.75 eV": 58, "1 eV": 33, "1.25 eV": 20, "1.5 eV": 15, "2 eV": 8.0, "3 eV": 3.3, "5 eV": 7.1}, "plasmonic_quality_−ε1/ε2_at_633_nm": 1.4, "colour_CIELAB": {"L*": 87, "a*": -2, "b*": 15, "C*": 15}, "sunlight_absorbed_by_an_opaque_piece_percent": 30, "daylight_through_a_10_nm_film_percent": 46, "width_of_hyperbolic_range_eV": 0.0, "absorption_of_a_small_sphere_in_water_um2_per_um3": {"400 to 700 nm": 38, "700 to 1350 nm": 4.4}, "mean_interband_ε2_from_800_to_2500_nm": 38}, "ground_state": {"method": "r²SCAN+rVV10", "program": "dft", "energy_above_hull_meV_per_atom": 78, "magnetic_order": "none"}, "notes_on_the_results": {"notes": ["The free electrons' plasma energy is 4.59 eV (5.5 across c and 1.6 along c). The plasmon is given for light polarised across c, where the crystal conducts best. That polarisation's ε₁ first rises through zero at 3.15 eV, but with an ε₂ of 3.6 that is too damped to count as a plasmon. With such a loss a zero counts only if its width is under a fifth of its energy, and this one's width is 0.64 eV. The lowest zero that is sharp, or has little loss, is the plasmon at 14.27 eV.", "Up to 8 eV, the mean ε₂ of the transitions between bands has a local peak of 7.8 at 4.1 eV. For light polarised across c, the ε₂ of the transitions between bands is already over 1 at 0.3 eV, the lowest energy that is looked at, so no onset is given. A clear window, in which it stays under 1 just above the plasmon, is looked for only where the plasmon lies under 5 eV.", "At 633 nm, by axis, ε is −16 + 6.4i across c and −4.8 + 14i along c. Depending on the polarisation, it reflects 85% across c and 56% along c, a contrast of 29 points.", "Between 0.5 and 5 eV, a small sphere of it in water absorbs with its most prominent peak at 2.88 eV, where its cross-section for each volume is 81 μm² per μm³ and ε is −3.2 + 3.1i for the polarisation that absorbs most. The sphere's plasmon needs ε₁ near −3.5 and a small ε₂.", "From 3.95 eV to 4.80 eV, ε₁ is negative for one polarisation and positive for another, and that is the widest of several such stretches. But to count as hyperbolic it has to be larger in size than ε₂ in both, and no such range is 0.05 eV wide. Within that stretch it comes nearest at 4.24 eV, where ε is −1.2 + 6.7i across c and 4.9 + 9.4i along c."]}, "run_times": {"this_property": ["r²SCAN+rVV10 single point with independent-particle optics (15 atoms, 196 k-points, 98-point k-mesh for the optics, 252 bands, k·p interpolation between the k-points): 2.2 min on 16 vCPUs (Intel Xeon)."]}}